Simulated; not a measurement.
{"formula": "Bi12SiO20", "space_group": "I23", "property": "effective masses", "method": {"name": "r²SCAN without spin–orbit coupling or phonons, as the bare bands' conductivity masses, averaged over each edge's carriers at 300 K", "program": "The DFT code and BoltzTraP2 26.3.1"}, "notes": ["The distance to the next band is the least at one k-point, among the states within 0.1 eV of the edge.", "Spin–orbit coupling on its heavy atoms can change the masses markedly.", "Coordinates of k are in the reciprocal axes of the conventional cell.", "The remaining notes are on the crystal's structure and ground state.", "A crystal with this formula and space group has been made, but this one began from another, predicted structure, and needn't have the same arrangement of atoms.", "With spin–orbit coupling a gap in r²SCAN is usually too narrow, so it needn't be nearer the real one than the gap without."], "caution": "Some of these results are doubtful; see the notes after them.", "structure": {"cell": {"a": 10.3}, "sites": [["Bi", "24f", 0.05, 0.1791, 0.3258], ["Si", "2a", 0, 0, 0], ["O", "8c", 0.092, 0.092, 0.092], ["O", "8c", 0.2388, 0.2388, 0.2388], ["O", "24f", 0.0081, 0.3665, 0.2525]], "relaxed_in": "r²SCAN", "starting_structure": "a calculated one from the Open Quantum Materials Database"}, "values": {"electron_mass_mₑ": 0.82, "electron_density_of_states_mass_mₑ": 2.4, "effective_density_of_conduction_states_at_300_K_per_cm3": 9.1e+19, "conduction_bottom_at": "near k = (0.67, 0, 0)", "distance_to_the_next_conduction_band_eV": 0.0, "hole_mass_mₑ": 3.8, "hole_density_of_states_mass_mₑ": 5.7, "effective_density_of_valence_states_at_300_K_per_cm3": 3.4e+20, "valence_top_at": "near k = (0.13, 0, 0)", "distance_to_the_next_valence_band_eV": 0.0}, "measured": ["Measured: electron mass 14 m_e (photocarrier kinetic response)."], "ground_state": {"method": "r²SCAN", "program": "dft", "energy_above_hull_meV_per_atom": 16, "magnetic_order": "none"}, "notes_on_the_results": {"notes": ["The remaining notes are on the crystal's structure and ground state.", "The crystal lies 16 meV per atom above another structure of this formula, a measured one (COD 1533225) in space group I23 too but with its atoms arranged differently.", "The ground state's band edges weren't searched for again with spin–orbit coupling, so its gap with that may be too wide.", "Without spin–orbit coupling, a wide gap in r²SCAN of an oxide of Bi is typically within about 10% of the measured edge of absorption."], "on_the_method": {"known_error": "We have no test on bands as narrow as its holes', whose masses depend strongly on the functional, and whose real carriers often hop as small polarons."}}, "run_times": {"this_property": ["r²SCAN single point with band energies, 6 runs (33 atoms, 3×3×3 k-mesh): from 13 s (bands at 11 k-points) to 2.5 min (bands at 320 k-points) on 16 vCPUs (AMD EPYC), summing to 8.1 min.", "r²SCAN single point with band energies (33 atoms, 3×3×3 k-mesh, bands at 2 k-points): 25 s on 4 vCPUs (AMD EPYC).", "BoltzTraP2, band interpolation and Boltzmann transport (33 atoms, 9 bands, 334 irreducible k-points): 6 s on 4 vCPUs (AMD EPYC).", "Together these used 2.2 vCPU-hours."]}}